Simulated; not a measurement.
{"material": "amorphous Ge₄₃Se₃₆Te₂₁", "family": "infrared chalcogenide glasses", "design": {"base": "Ge", "second": "Se", "second_percent": 36, "third": "Te", "third_percent": 21, "fourth": null, "fourth_percent": 0}, "nominal_atomic_percent": {"Ge": 43.0, "Se": 36.0, "Te": 21.0}, "method": "One cell of this glass, which learned potentials quenched from the melt and DFT then relaxed. One cell's values scatter about the glass's. The melts were cooled under a load, which was chosen to bring six trial glasses near their measured densities. So fast a quench leaves more disorder than a real glass has, and the composition may really crystallise or unmix. VASP then calculated the cells in r²SCAN+rVV10 at one k-point, without spin. A cell counts as relaxed if no force is over 0.15 eV/Å. A learned potential proposes how the ions follow a strain or a field, and directions in which it slides are pinned. That can leave one cell's modulus a fifth too high. The moduli are Voigt's averages, an upper bound. Neighbours are counted within 0.4 Å of the sum of their covalent radii but not across four-membered rings, and their means are over the atoms. The mean bond length averages each kind of bond's median. The formation energy is from the elements' crystals and molecules, whose runs had their own cutoff and k-meshes, with no correction. The electrons' responses are plain r²SCAN's. The spectrum is of independent electrons on a finer mesh, with the empty bands raised by HSE06's shift. Tauc's line is fitted where α is 100,000 to 400,000 per cm. The index is at 1550 nm, from that spectrum alone. The index leaves out the defects' absorption, below the Tauc gap or under 0.25 eV in r²SCAN. A nearly gapless cell's index can be a fifth from the others'.", "check_against_measurements": {"summary": "Against measurements on chalcogenide films and glasses, this method's mean error, and its root-mean-square error in a change, were: density 3% low and 4% (32 cases, and 1 with no value); Young's modulus 14% low and 20% (32 cases); index 7% high and 11% (18 cases); dielectric constant κ 4% high and 24% (8 cases, and 2 with no value); Tauc gap 22% low and 29% (27 cases). Over amorphous materials of all sorts, they were 1% high and 2% for 50 bond lengths, and 1% high and 13% for 53 coordination numbers. Between like materials the Tauc gap did no better than predicting no change. There were too few cases to judge dielectric constant κ. No formation energy or thermal conductivity was compared.", "properties": {"density": {"bar": "met", "least_change_taken_as_resolved": "10%"}, "Young's modulus": {"bar": "missed, with an error in a change of 20%, against a bar of 13% and 44% for predicting no change", "least_change_taken_as_resolved": "22%"}, "refractive index": {"bar": "missed, with an error in a change of 11%, against a bar of 3.5% and 22% for predicting no change", "least_change_taken_as_resolved": "13%"}, "mean bond length": {"bar": "missed, with an error in a change of 2.7% among films, against a bar of 2% and 22% for predicting no change", "least_change_taken_as_resolved": "4%"}, "mean coordination number": {"bar": "missed, with an error in a change of 13% (15% among films), against a bar of 10% and 69% for predicting no change", "least_change_taken_as_resolved": "17%"}}, "failed": {"Tauc gap, between like materials": "an error in a change of 29%, against a bar of 9% and 24% for predicting no change"}}, "atoms_in_the_cell": {"Ge": 43, "Se": 36, "Te": 21}, "density_g_per_cm3": 4.957, "youngs_modulus_gpa": 23.229, "mean_coordination": 2.84, "mean_bond_length_angstrom": 2.553, "formation_energy_ev_per_atom": -0.079, "static_dielectric_constant": 21.515, "refractive_index": 3.672, "tauc_gap_ev": 0.837, "bulk_modulus_gpa": 18.116, "shear_modulus_gpa": 9.03, "electronic_dielectric_constant": 11.239, "hse06_gap_between_levels_at_gamma_ev": 0.89, "failures": [], "structure_from_the_learned_potential": {"cubic_cell_side_angstrom": 14.199, "positions_angstrom": {"Ge": [[11.036, 3.426, 9.856], [10.464, 3.208, 1.551], [0.997, 9.554, 11.227], [2.215, 9.3, 6.793], [6.455, 12.795, 13.455], [1.773, 0.981, 1.264], [12.106, 6.062, 7.643], [5.683, 3.114, 5.959], [2.347, 2.359, 4.706], [8.882, 12.073, 4.29], [11.221, 9.553, 13.812], [12.138, 10.256, 5.795], [4.682, 13.764, 5.574], [7.254, 5.134, 0.401], [0.487, 13.17, 4.089], [8.547, 10.375, 7.783], [12.329, 8.605, 3.799], [2.525, 7.368, 13.307], [9.961, 13.332, 10.456], [13.173, 0.362, 10.3], [1.951, 3.434, 1.271], [8.736, 4.108, 6.955], [7.548, 9.805, 0.289], [3.586, 5.983, 9.081], [4.513, 1.337, 13.743], [8.673, 6.96, 10.013], [9.381, 10.746, 11.456], [11.663, 11.848, 1.818], [12.887, 10.848, 8.697], [4.945, 10.507, 6.568], [3.452, 11.922, 0.484], [9.162, 6.491, 4.104], [10.708, 1.467, 13.084], [2.828, 8.501, 3.299], [7.943, 12.632, 8.723], [6.758, 7.253, 6.032], [1.163, 6.745, 8.957], [13.689, 8.593, 1.716], [3.75, 3.563, 12.377], [5.203, 5.622, 12.308], [13.422, 2.164, 3.39], [5.623, 10.218, 2.69], [0.978, 11.939, 8.53]], "Se": [[13.682, 0.431, 1.766], [11.151, 2.563, 3.773], [6.403, 11.372, 4.727], [11.046, 3.433, 7.42], [11.673, 13.634, 8.69], [1.694, 11.776, 6.246], [0.156, 4.228, 2.637], [5.447, 13.349, 1.321], [13.959, 10.961, 1.477], [8.361, 4.166, 4.629], [7.455, 4.703, 12.272], [9.072, 8.562, 12.806], [13.142, 10.696, 11.189], [9.583, 9.991, 5.59], [7.163, 11.004, 10.529], [12.012, 3.273, 13.925], [3.058, 0.378, 3.196], [0.088, 4.909, 7.971], [8.686, 12.115, 13.882], [1.623, 4.315, 13.307], [0.076, 1.218, 5.423], [14.127, 8.582, 7.901], [1.781, 9.707, 13.422], [3.692, 1.668, 6.706], [3.171, 10.835, 2.988], [1.21, 8.038, 4.889], [12.64, 7.554, 14.073], [4.833, 7.295, 10.637], [8.793, 6.415, 7.465], [7.09, 2.868, 8.046], [0.543, 7.159, 11.261], [6.05, 0.447, 12.039], [5.087, 7.91, 3.701], [13.168, 2.724, 10.586], [6.5, 8.999, 7.829], [1.601, 7.253, 1.593]], "Te": [[5.195, 10.559, 12.994], [5.33, 12.808, 8.069], [1.37, 0.172, 9.394], [3.995, 4.347, 2.638], [12.165, 13.534, 12.554], [6.894, 0.844, 4.603], [10.244, 9.489, 2.255], [2.112, 14.128, 13.147], [8.973, 1.199, 0.833], [2.877, 10.59, 9.791], [11.848, 6.14, 4.511], [10.266, 9.067, 9.22], [11.117, 5.866, 10.652], [9.626, 5.736, 1.408], [3.308, 3.508, 9.819], [9.202, 1.86, 10.882], [11.977, 12.574, 4.483], [6.204, 3.042, 1.593], [4.47, 5.883, 6.651], [8.891, 14.038, 6.178], [5.537, 7.1, 0.266]]}}, "structure_relaxed_by_dft": {"cubic_cell_side_angstrom": 14.254, "positions_angstrom": {"Ge": [[11.074, 3.551, 9.953], [10.506, 3.259, 1.597], [1.0, 9.629, 11.222], [2.162, 9.407, 6.8], [6.48, 12.808, 13.504], [1.776, 0.965, 1.248], [12.162, 6.135, 7.59], [5.728, 3.118, 5.944], [2.342, 2.335, 4.688], [8.958, 12.125, 4.274], [11.366, 9.48, 13.816], [12.165, 10.091, 5.833], [4.718, 13.775, 5.575], [7.246, 5.139, 0.446], [0.528, 13.109, 4.138], [8.626, 10.376, 7.758], [12.336, 8.567, 3.778], [2.483, 7.4, 13.297], [9.947, 13.346, 10.538], [13.204, 0.468, 10.428], [1.961, 3.419, 1.263], [8.776, 4.126, 7.006], [7.567, 9.827, 0.263], [3.57, 6.066, 9.096], [4.59, 1.391, 13.75], [8.682, 7.079, 10.21], [9.449, 10.733, 11.425], [11.694, 11.851, 1.907], [12.842, 11.127, 8.787], [4.997, 10.568, 6.6], [3.435, 11.977, 0.468], [9.179, 6.492, 4.251], [10.702, 1.536, 13.113], [2.834, 8.574, 3.302], [8.073, 12.612, 8.741], [6.804, 7.265, 6.107], [1.157, 6.788, 8.939], [13.729, 8.507, 1.728], [3.78, 3.597, 12.404], [5.22, 5.655, 12.318], [13.467, 2.059, 3.342], [5.698, 10.247, 2.671], [0.931, 12.116, 8.579]], "Se": [[13.725, 0.381, 1.672], [11.213, 2.526, 3.792], [6.491, 11.376, 4.741], [11.119, 3.541, 7.506], [11.762, 13.7, 8.797], [1.726, 11.973, 6.31], [0.138, 4.153, 2.636], [5.463, 13.364, 1.315], [13.935, 10.87, 1.377], [8.44, 4.125, 4.667], [7.462, 4.681, 12.364], [9.113, 8.588, 12.776], [13.218, 10.835, 11.243], [9.596, 9.947, 5.565], [7.226, 11.044, 10.547], [12.016, 3.324, 13.998], [3.051, 0.338, 3.192], [0.08, 4.958, 7.9], [8.714, 12.137, 13.943], [1.619, 4.337, 13.366], [0.054, 1.111, 5.385], [14.201, 8.642, 7.944], [1.765, 9.727, 13.434], [3.721, 1.663, 6.674], [3.252, 10.893, 2.989], [1.161, 8.197, 4.884], [12.697, 7.412, 14.151], [4.833, 7.366, 10.654], [8.798, 6.427, 7.563], [7.135, 2.847, 8.065], [0.574, 7.221, 11.29], [6.164, 0.409, 12.069], [5.074, 7.945, 3.707], [13.195, 2.844, 10.732], [6.547, 9.041, 7.891], [1.62, 7.275, 1.627]], "Te": [[5.189, 10.57, 13.046], [5.464, 12.879, 8.063], [1.322, 0.302, 9.436], [3.985, 4.329, 2.756], [12.175, 13.622, 12.649], [6.931, 0.811, 4.593], [10.276, 9.502, 2.202], [2.188, 0.063, 13.112], [9.005, 1.261, 0.855], [2.848, 10.73, 9.802], [11.894, 6.089, 4.569], [10.345, 9.057, 9.229], [11.118, 5.96, 10.844], [9.61, 5.803, 1.489], [3.331, 3.586, 9.845], [9.236, 1.885, 10.848], [12.072, 12.474, 4.587], [6.2, 3.079, 1.734], [4.464, 5.933, 6.681], [8.967, 14.119, 6.158], [5.478, 7.067, 0.285]]}}, "run_times": ["melt and quench on a learned NEP in LAMMPS, and an anneal on PET-MAD-S 1.6, 6 runs (100 atoms): 867 to 909 s each on 4 vCPUs (AMD EPYC).", "r²SCAN+rVV10 relaxation in VASP, 6 runs (100 atoms): 350 to 909 s each on 16 vCPUs (AMD EPYC, Intel Xeon).", "r²SCAN response to a field in VASP, 4 runs (100 atoms): 2,441 to 3,490 s each on 16 vCPUs (AMD EPYC).", "r²SCAN+rVV10 force constants in VASP, 4 runs (100 atoms): 397 to 622 s each on 16 vCPUs (AMD EPYC, Intel Xeon).", "r²SCAN+rVV10 elastic constants in VASP, 6 runs (100 atoms): 704 to 1,250 s each on 16 vCPUs (AMD EPYC, Intel Xeon).", "HSE06 levels in VASP, 4 runs (100 atoms): 174 to 242 s each on 16 vCPUs (AMD EPYC, Intel Xeon).", "r²SCAN optical spectrum in VASP, 4 runs (100 atoms): 575 to 858 s each on 16 vCPUs (AMD EPYC)."]}